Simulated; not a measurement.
{"step": "NiCp2* → Ni(Cp)* + (Cp)*", "covered_by": "Si*, 4 in the cell, or 2.6 a nm²", "abbreviations": {"Cp": "cyclopentadienyl, C5H5"}, "face": "NiSi(111)", "about": "Part of a network of reactions for the thermal atomic layer deposition of NiSi on itself. The slab was cut from the crystal at rev-vdW-DF2's lattice (a = 5.156, b = 3.364, c = 5.600 Å), and is 8.2 Å thick, with its lowest 57% of atoms held and Ni and Si outermost. In rev-vdW-DF2 it had the lowest surface energy, by only 1 to 3%, of 39 endings of 9 low-index faces that aren't polar, each in its smallest cell, at chemical potentials midway between those of the film's equilibria with its two neighbouring solids. In rev-vdW-DF2's tests of this slab with Cl, CO and an adatom, a finer k-mesh than the energies' moved an energy of adsorption by up to 0.01 eV (0.8%), a wider cell (where the site was the same) by 0.009 eV (0.7%), and more held layers by 0.03 eV (2.3%), where the percentages are of those energies' mean size.", "method": "Plane-wave PAW DFT in our DFT code. rev-vdW-DF2 made the structures and vibrations, from starts that learned potentials proposed, and r²SCAN+rVV10, optB88-vdW and RPBE are single points on those structures. optB88-vdW is close kin to rev-vdW-DF2, so their agreement shows little. RPBE has no dispersion, so it binds large fragments too weakly, to the slab and to each other. A star marks what is adsorbed. Energies are electronic, with no zero-point energy unless they say so. PET-MAD ran with D3 dispersion. The slab is Ni56Si64, with its lowest 68 atoms held, in a cell of 1.54 nm² by 27.5 Å, with a dipole correction. Its k-mesh is 2×2 shifted for structures and 3×3 shifted for energies, which are extrapolated from a Gaussian smearing of 0.2 eV. Each energy had a search for lower electronic states. rev-vdW-DF2's also tested for a magnet, and the other methods have spin only where it found one. In a bond or a structure the slab's atoms are marked (s) and the layer's (l), and z is from the slab's highest atom under the layer alone. Atoms count as bonded within 1.22 times the sum of their covalent radii plus 0.1 Å, and hollows of different stacking aren't told apart. Wavenumbers are with the slab held still, so by the reduced mass the stretch of a bond to one of its atoms is too low, by up to about half where that atom is much the lighter. The layer is held still too, so the stretch of a heavy atom's bond to one of its light atoms can be several times too low. The layer serves as the surface. Its atoms stay near their places in the lowest arrangement found in which all touch the slab, and none of the slab's moves by over about 1.8 Å. Each energy is taken against that layer alone. Whatever the equation names is added to the whole layer. Whether such a layer would form, or last at a process's temperature, isn't tested here. Each reactant and product is at its lowest found, in a cell of its own with the whole layer. But NiCp2* was sought by landing the free molecule, so a lower form may lie behind a barrier. A path may pass through such a form, and the values still count from the given one.", "the_layer_alone_in_rev-vdW-DF2": {"copies_by_their_bonds": {"Si to 2 Ni and 3 Si": 4}}, "search": "The learned potential PET-MAD began 32 scans, and refined the lowest. DFT tried 2 of its lowest paths, and a lower one may exist. Moves between sites are taken to be faster than the step.", "known_errors": ["Against 15 barriers of small molecules on Ru, Rh, Ir and NiAl, derived from measurements (three are those of functionals that match molecular beams, one of them RPBE), the mean absolute error was 0.41 eV (46% of the mean size) in rev-vdW-DF2, 0.50 (55%) in r²SCAN+rVV10, 0.35 (39%) in optB88-vdW and 0.16 (18%) in RPBE. On average rev-vdW-DF2 put the 7 from the gas 0.56 eV (77%) too low, the 5 splittings on the surface 0.29 eV (31%) too low and the 3 recombinations 0.28 eV (22%) too high. In rev-vdW-DF2, 29 differences between them of over 0.2 eV (0.87 on average) were 58% off, and 86% had the right sign. So rev-vdW-DF2 missed our pass mark (0.2 eV and 25%, with differences under 50% off and 85% right in sign). RPBE met it. Trends between faces are barely tested. No measured case had a halogen, a precursor or a large ligand, or was on Mo or a silicide.", "In all 26 whole reactions that were checked against tabulated enthalpies (of metal halides, carbonyls and RuO₄), all four methods put the way from the gaseous precursor to the film too far uphill, by a mean 1.6 to 1.9 eV a molecule (47% to 57% of the mean size). Their spread doesn't show this error, and how it's shared among the steps is unknown.", "That check is of clean faces. Among spectators only two values were checked, water's binding among O on Ru and CO's barrier to burning among O on Rh (with 0.44 of a layer, against the measured 0.5), and the mean absolute error was 0.18 eV (20% of the mean size) in rev-vdW-DF2, 0.33 (37%) in r²SCAN+rVV10, 0.18 (21%) in optB88-vdW and 0.27 (30%) in RPBE. These are too few for a pass.", "A lower arrangement may exist. A fragment that is no step's reactant has seldom had such a start.", "Of 161 random states and tops on covered faces, a search twice as long from another seed found one lower by over 0.1 eV for 29 (18%), by 1.12 eV at most, and only a higher one for 25. It found one for 1 of the 2 that had none.", "In 14 random cases with no spin in the narrower cells, VASP's r²SCAN+rVV10 gave the saddles' heights over their two ends within 0.008 eV of this program's on average (1.0% of their mean size), and 0.04 eV at worst."], "outcome": "On the lowest proposed path DFT couldn't converge this step's saddle, so the barrier is only an estimate, which may be too high or too low. The top is no stationary point: DFT relaxed it with its reacting coordinates held where PET-MAD's path was highest, and with springs on any other bond within the adsorbate that was about to part. Its distances from the slab were held too, as a first relaxation slid away from that point or was otherwise unsound. ", "top_above_the_reactants_eV": {"clean": {"rev-vdW-DF2": 1.35, "r²SCAN+rVV10": 1.48, "optB88-vdW": 1.35, "RPBE": 1.57}}, "top_above_the_free_molecule_eV": {"clean": {"rev-vdW-DF2": -0.56, "r²SCAN+rVV10": -0.29, "optB88-vdW": -0.56, "RPBE": 0.9}}, "in_rev-vdW-DF2": {"apart": {"NiCp2*": "C to 1 Si (×2)"}, "at_the_top": {"bonds_to_the_slab_Å": {"C14–Si(l)": [1.93], "C16–Si(s)": [1.94]}, "own_bonds_Å": {"Ni1–C2": 2.12, "Ni1–C4": 2.15, "C2–C4": 1.43, "Ni1–C6": 2.14, "C4–C6": 1.43, "Ni1–C8": 2.13, "C6–C8": 1.43, "Ni1–C10": 2.13, "C2–C10": 1.43, "C8–C10": 1.43, "C12–C14": 1.49, "C14–C16": 1.55, "Ni1–C18": 1.95, "C16–C18": 1.53, "C12–C20": 1.36, "C18–C20": 1.46}, "bader_charge_e": -1.06, "bader_charges_e": {"Ni1": 0.59, "C2": -0.12, "C4": -0.1, "C6": -0.11, "C8": -0.11, "C10": -0.12, "C12": -0.05, "C14": -0.59, "C16": -0.58, "C18": -0.21, "C20": -0.04}, "work_function_eV": {"the_layer_alone": 4.86, "with_it": 4.25}, "moment_of_the_cell_μB": 1.71, "wavenumbers_cm-1": "41i 29 52 70 73 77 115 149 185 205 259 260 296 361 375 517 559 567 635 696 742 748 764 772 780 789 811 811 858 864 873 895 947 986 989 994 1002 1031 1034 1036 1070 1093 1104 1150 1199 1215 1240 1311 1319 1334 1400 1406 1485 2651 2907 2982 3084 3105 3121 3128 3136 3146 3154"}}, "notes": ["NiCp2* is taken as it lands from the gas, with no full bond from its Ni to the slab. A form with one may be much lower, and may be the one in which it lands on another face.", "On the clean face, the saddle's mode hardly changes the reacting Ni–C distance, so it's mainly another motion, such as a turn, a slide or an approach to the slab."], "run_times": ["a search for a fragment's layers with the learned potential PET-MAD (148 atoms): 4,664 s on 16 vCPUs (AMD EPYC).", "anneals by molecular dynamics, and relaxations with a learned potential, and not DFT (124 atoms): 151 s on one shared H100.", "relaxations with a learned potential, and not DFT (124 atoms): 2 s on one shared H100.", "rev-vdW-DF2 relaxation of a slab in our DFT code, 2 runs (124 atoms): 128 to 141 s each on 16 vCPUs (AMD EPYC).", "rev-vdW-DF2 single point on a slab in our DFT code, with a search for lower electronic states, 3 runs (124 atoms): 51 to 592 s each on 16 vCPUs (AMD EPYC).", "a search for a fragment's poses with the learned potential PET-MAD (145 atoms): 2,166 s on 16 vCPUs (Intel Xeon).", "a search for a step's saddles with the learned potential PET-MAD (145 atoms): 4,446 s on 16 vCPUs (AMD EPYC).", "rev-vdW-DF2 search for a saddle and its ends in our DFT code, with the learned potential PET-MAD choosing the steps (145 atoms): 13,154 s on 16 vCPUs (AMD EPYC).", "r²SCAN+rVV10 single point on a slab in our DFT code, with a search for lower electronic states (124 atoms): 375 s on 16 vCPUs (AMD EPYC).", "optB88-vdW single point on a slab in our DFT code, with a search for lower electronic states (124 atoms): 151 s on 16 vCPUs (AMD EPYC).", "RPBE single point on a slab in our DFT code, with a search for lower electronic states (124 atoms): 109 s on 16 vCPUs (AMD EPYC).", "rev-vdW-DF2 relaxation of a held top in our DFT code, with the learned potential PET-MAD choosing the steps (145 atoms): 620 s on 16 vCPUs (AMD EPYC).", "rev-vdW-DF2 single point on a slab in our DFT code, with a search for lower electronic states (145 atoms): 517 s on 32 vCPUs (AMD EPYC).", "r²SCAN+rVV10 single point on a slab in our DFT code, with a search for lower electronic states (145 atoms): 569 s on 32 vCPUs (AMD EPYC).", "optB88-vdW single point on a slab in our DFT code, with a search for lower electronic states (145 atoms): 230 s on 32 vCPUs (AMD EPYC).", "RPBE single point on a slab in our DFT code, with a search for lower electronic states (145 atoms): 201 s on 32 vCPUs (AMD EPYC).", "rev-vdW-DF2 force constants of an adsorbate by finite differences in our DFT code, 4 runs (145 atoms): 2,506 to 6,787 s each on 16 vCPUs (AMD EPYC, Intel Xeon)."]}